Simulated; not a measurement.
{"formula": "MgPtZn", "space_group": "P-6m2", "property": "optical response and colour of a metal", "method": {"name": "r²SCAN", "program": "dft", "known_error": "In our tests on 21 metals, its reflectance near 633 nm missed the measured one by 4 percentage points in the median, but by 19 to 28 in copper, TiN and AuAl₂, and in an earlier test by 38 in VN."}, "notes": ["The spectrum is that of independent particles, without local fields or spin–orbit coupling. The free electrons' damping isn't calculated, but taken as 0.1 eV. The transitions between bands are smeared by 0.1 eV, and their lifetimes, which would smooth peaks and dips, are left out.", "A reflectance is a flat surface's at normal incidence, and the colour is that of its mirror reflection in daylight. They and ε are means over polarisations. The film is free-standing and has that mean ε, and the sunlight is AM1.5G. The sphere is far smaller than the wavelength, and a value for a range is a mean over photon energy.", "The lowest plasmon is taken as the first energy at which ε₁ rises through zero with an ε₂ under 2, or under 5 if that zero is sharp. The strongest peak of energy loss can lie far higher. Over 8 eV ε₁ often grazes zero, so the plasmon can be many eV wide, and another zero could have counted. Its energy hasn't been tested against measurement."], "structure": {"cell": {"a": 4.347, "c": 2.894}, "sites": [["Mg", "1a", 0, 0, 0], ["Pt", "1d", "1/3", "2/3", 0.5], ["Zn", "1f", "2/3", "1/3", 0.5]], "relaxed_in": "r²SCAN", "starting_structure": "a calculated one from the Alexandria database"}, "values": {"unscreened_plasma_energy_of_free_electrons_eV": 7.31, "least_unscreened_plasma_energy_over_polarisations_eV": 5.1, "polarisation_of_plasmon_and_onset": "across c", "lowest_plasmon_eV": 13.92, "interband_onset_eV": null, "reflectance_percent": {"450 nm": 61, "550 nm": 67, "633 nm": 68, "650 nm": 68}, "permittivity_at_633_nm": {"ε1": -3.7, "ε2": 17}, "interband_ε2": {"0.5 eV": 3.7, "0.75 eV": 2.5, "1 eV": 6.2, "1.25 eV": 22, "1.5 eV": 21, "2 eV": 17, "3 eV": 9.3, "5 eV": 5.7}, "plasmonic_quality_−ε1/ε2_at_633_nm": 0.22, "colour_CIELAB": {"L*": 86, "a*": -3, "b*": 4, "C*": 5}, "sunlight_absorbed_by_an_opaque_piece_percent": 32, "daylight_through_a_10_nm_film_percent": 22, "width_of_hyperbolic_range_eV": 0.39, "absorption_of_a_small_sphere_in_water_um2_per_um3": {"400 to 700 nm": 19, "700 to 1350 nm": 4.6}, "mean_interband_ε2_from_800_to_2500_nm": 11}, "ground_state": {"method": "r²SCAN", "program": "dft", "energy_above_hull_meV_per_atom": 55, "magnetic_order": "none"}, "notes_on_the_results": {"notes": ["The free electrons' plasma energy is 7.31 eV (8.2 across c and 5.1 along c). The plasmon is given for light polarised across c, where the crystal conducts best. That polarisation's ε₁ first rises through zero at 7.61 eV, but with an ε₂ of 3.0 that is too damped to count as a plasmon. With such a loss a zero counts only if its width is under a fifth of its energy, and this one's width is 2.55 eV. The lowest zero that is sharp, or has little loss, is the plasmon at 13.92 eV.", "Up to 8 eV, the mean ε₂ of the transitions between bands has local peaks of 26 at 1.4 eV and 20 at 2.2 eV. For light polarised across c, the ε₂ of the transitions between bands is already over 1 at 0.3 eV, the lowest energy that is looked at, so no onset is given. A clear window, in which it stays under 1 just above the plasmon, is looked for only where the plasmon lies under 5 eV.", "At 633 nm, by axis, ε is −16 + 14i across c and 21 + 24i along c. Depending on the polarisation, it reflects 75% across c and 53% along c, a contrast of 23 points by the unrounded values.", "Between 0.5 and 5 eV, a small sphere of it in water absorbs with its most prominent peak at 3.36 eV, where its cross-section for each volume is 46 μm² per μm³ and ε is −2.3 + 6.3i for the polarisation that absorbs most. By 5 eV that cross-section has risen further, to 91. The sphere's plasmon needs ε₁ near −3.5 and a small ε₂.", "From 1.52 eV to 1.91 eV the crystal is hyperbolic: ε₁ is negative for one polarisation and positive for another, and in both larger in size than ε₂. The loss matters least at 1.82 eV, where ε is −19 + 16i across c and 22 + 17i along c. Its lower end is set by the negative ε₁, and just beyond it ε is −28 + 28i across c. Its upper end is set by the positive ε₁, and just beyond it ε is 22 + 22i along c.", "The remaining notes are on the crystal's structure and ground state.", "The crystal lies 55 meV per atom above another structure of this formula, one built by analogy with a form of MgCoZn, in space group Imma."]}, "run_times": {"this_property": ["r²SCAN single point with independent-particle optics (3 atoms, 1,500 k-points, 42 bands, k·p interpolation between the k-points): 36 s on 4 vCPUs (Intel Xeon)."]}}